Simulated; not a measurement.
{"formula": "La3Au2Zn2Si4", "space_group": "Immm", "property": "Mössbauer parameters", "of": {"nucleus": "197Au"}, "method": {"name": "r²SCAN", "program": "dft", "known_error": "Those of linear gold(I) were 11 to 38% too small, and those of square-planar gold(III) up to 1.9 mm/s off, most of all where the measured one is near zero."}, "notes": ["Spin–orbit coupling is left out, which can move the gradients at and beside Au. In our tests it moved some heavy elements' by next to nothing, and Bi's in Bi₂Se₃ by over half.", "The line was fitted to shifts from −1.47 to +2.45 mm/s, so one outside that range may be further off."], "values": {"sites": {"Au": {"isomer_shift_mm_per_s": null, "quadrupole_splitting_mm_per_s": 3.35, "Vzz_1e21_V_per_m2": 31.4, "asymmetry": 0.2, "Vzz_axis": "along a"}}}, "structure": {"cell": {"a": 4.306, "b": 4.311, "c": 25.045}, "sites": [["La", "2a", 0, 0, 0], ["La", "4j", 0.5, 0, 0.3513], ["Au", "4j", 0.5, 0, 0.096], ["Zn", "4i", 0, 0, 0.2498], ["Si", "4i", 0, 0, 0.4522], ["Si", "4j", 0.5, 0, 0.1948]], "relaxed_in": "r²SCAN", "starting_structure": "a calculated one from the Open Quantum Materials Database"}, "ground_state": {"method": "r²SCAN", "program": "dft", "energy_above_hull_meV_per_atom": 3, "magnetic_order": "none"}, "notes_on_the_results": {"notes": ["The parameters are for atoms at rest. Velocities are for the γ ray of 77.3 keV. The splitting has the sign of eQVzz, for the ground level's tabulated quadrupole moment Q of +547 mb (Stone, IAEA, INDC(NDS)-0833, 2021).", "At Au the isomer shift comes out as +4.53 mm/s.", "By Löwdin's projections in the DFT code, Au's d orbitals hold 9.52 electrons, and dxy + dx²−y² − (dxz + dyz)/2 − dz² is −0.07, with z along the axis of Vzz. These counts move charge from anions to cations, so they compare only between sites with like neighbours, and to about 0.03 electron. A positive imbalance makes Vzz more positive, but uneven p orbitals, which aren't counted, often outweigh it.", "The isomer shift is against a source in Pt, from the density at the nucleus by a straight line that is fitted to the measured shifts of 12 sites. It misses those by nearly a fifth of their range, so the shift isn't given as a value."]}, "run_times": {"this_property": ["r²SCAN single point with electric field gradients (11 atoms, 880 k-points): 78 s on 4 vCPUs (Intel Xeon).", "r²SCAN single point with electric field gradients on a coarser k-mesh as a check (11 atoms, 400 k-points): 92 s on 4 vCPUs (Intel Xeon).", "r²SCAN single point (11 atoms, 400 k-points): 36 s on 4 vCPUs (AMD EPYC).", "Together these used 14 vCPU-minutes."]}}